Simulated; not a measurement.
{"formula": "Te2O3F2", "space_group": "P-1", "property": "point defect", "of": {"defect": "N on O's site", "site": ["O", "2i", 0.3874, 0.1504, 0.0699]}, "method": {"name": "r²SCAN+rVV10 supercell at one k-point, searched from several starting structures in PBEsol, relaxed in VASP, given its energies by single points in our DFT code, corrected for its size, and set against HSE06's band edges", "program": "VASP 6.6.1 for the supercells' structures, with our DFT code for their energies, our DFT code for the band edges and the permittivity, and pydefect 0.10.1 for the correction", "known_error": "Twenty-four acceptors' levels were 0.26 eV from measured ones on average, and mostly too deep; formation energies were 0.5 eV off for Schottky and Frenkel pairs, nearly all in halides, and a like calculation of neutral oxygen vacancies was 0.8 eV off. All those tests but the oxygen vacancies' had VASP's energies for the supercells, and not our DFT code's. The cells weren't relaxed again in our DFT code, which would usually change the energies only slightly. A capture's relaxation and emission peak are more sensitive to that."}, "notes": ["Charges from +3 to −1 were calculated, in a supercell of 70 atoms whose images lie 9.9 Å apart. There, at one mean-value k-point, away from Γ, VASP relaxed 18 defect structures with PBEsol, and then, with r²SCAN+rVV10, the best at each charge that the defect held. A relaxation stops, often at its first step in the second functional, once it is predicted to gain under 4 meV more in the first or 8 meV in the second, and that gain is counted. One that runs out of steps may have up to 50 meV left. The size correction (after Kumagai and Oba) uses a static permittivity of 8 to 21 by axis. Of three sites it is on the one that is lowest at a charge of −1, by 0.22 and 0.31 eV in PBEsol. Its other charges were started only there, and on another site its levels may differ.", "F₂, N₂ and O₂ are taken as no richer than at 1000 K and 1 bar, and all else is at 0 K.", "The remaining notes are on the crystal's structure and ground state.", "The gap in r²SCAN+rVV10 is typically 20 to 30% too narrow, by our tests."], "caution": "Some of these results are doubtful; see the notes after them.", "values": {"host_band_gap_eV": 4.66, "stable_charges": [1, 0, -1], "further_charges_may_be_stable": true, "transition_levels": [{"charges": "+1/0", "above_valence_band_eV": null, "below_conduction_band_eV": null}, {"charges": "0/-1", "above_valence_band_eV": 1.47, "below_conduction_band_eV": 3.19}], "formation_energy_with_fermi_level_at_valence_band_top_eV": {"+1": null, "0": 3.7, "-1": 5.17}, "formation_energy_with_fermi_level_in_mid_gap_eV": 2.84, "growth_for_these_energies": {"favours_the_defect": "most", "chemical_potentials_from_elements_at_0_K_eV": {"N": -1.03, "O": -1.75}, "in_equilibrium_with": ["N₂ gas at 1000 K and 1 bar", "elemental Te", "solid TeOF₂ from the Materials Project"]}, "unpaired_electrons": {"+1": null, "0": 1, "-1": 0}, "capture_of_a_carrier": {"charge_before": 0, "captures": "electron", "zero_phonon_line_eV": 3.19, "relaxation_energy_eV": 1.23, "mean_phonon_energy_meV": 47, "huang_rhys_factor": 26.3, "classical_barrier_to_nonradiative_capture_eV": 0.78, "emission_peak_if_radiative_eV": 1.96, "emission_width_at_300_K_eV": 0.67}}, "structure": {"cell": {"a": 5.073, "b": 6.225, "c": 6.821, "alpha": 98.32, "beta": 110.6, "gamma": 92.58}, "sites": [["Te", "2i", 0.1189, 0.4026, 0.2151], ["Te", "2i", 0.364, 0.0279, 0.7552], ["O", "2i", 0.0104, 0.8726, 0.7044], ["O", "2i", 0.14, 0.6838, 0.0665], ["O", "2i", 0.3874, 0.1504, 0.0699], ["F", "2i", 0.1762, 0.4606, 0.708], ["F", "2i", 0.3897, 0.8019, 0.5224]], "relaxed_in": "r²SCAN+rVV10", "starting_structure": "a calculated one from the Materials Project"}, "ground_state": {"method": "r²SCAN+rVV10", "program": "our DFT code", "energy_above_hull_meV_per_atom": 0, "magnetic_order": "none"}, "notes_on_the_results": {"notes": ["Aligned by the mean electrostatic potential, HSE06's valence-band top lies 0.54 eV below r²SCAN+rVV10's, and its conduction-band bottom 0.32 eV above r²SCAN+rVV10's, whose gap is 3.80 eV with the supercell's settings. These values leave out spin–orbit coupling, which narrows the ground state's gap by 0.06 eV. Unless it is said below, a deep level stays put while those edges move, so its depth changes by that edge's shift.", "The formation energies and levels are from single points in our DFT code with r²SCAN+rVV10, at the same k-point, on the structures that VASP relaxed: the perfect cell's and the defect's at charges of +3, +2, +1, 0 and −1. The elements' energies are our DFT code's too, as the chemical potentials are. The structures, the spins, the orbitals that decide which states count and the relaxation that follows a capture are VASP's. So are r²SCAN's own gap and band edges above, and the energy by which the perfect crystal traps a carrier, which therefore compares only roughly with the energies here.", "At a charge of −1, it has 3 Te at 1.94 to 2.19 Å, where O had 2 Te at 1.92 to 2.13 Å. At a charge of 0, with one unpaired electron and 77% of the atoms' spin on one N, it has 3 Te at 2.05 to 2.38 Å, where O had 3 Te at 1.92 to 2.45 Å. At a charge of +1, it has 3 Te at 1.98 to 2.18 Å, where O had 2 Te at 1.92 to 2.13 Å, and one F atom has moved 2.6 Å off its site. At a charge of +3, it has 3 Te at 1.97 to 2.21 Å, where O had 2 Te at 1.92 to 2.13 Å, and 2 F atoms have moved 1.8 to 2.2 Å off their sites.", "At a charge of 0 the defect can capture an electron from the conduction-band bottom, which frees 3.19 eV. The atoms then move, by 3.8 amu^½ Å in mass-weighted distance, and give 1.23 eV to phonons, so the emission peaks at 1.96 eV. Of that relaxation, 0.36 eV is the correction for the cell's size, mostly for the ions' polarisation beyond it. The motion and its forces are only those within the cell. By the forces that set off that motion, the phonons' mean energy is 47 meV, and so the Huang–Rhys factor is 26. That makes the band 0.57 eV wide at half its height in the cold, and 0.67 eV at 300 K. The two states' parabolas cross 0.78 eV up, which is the classical barrier to capture without light. Any error in HSE06's gap passes into these energies. Stiff modes rule the phonons' mean energy, so the Huang–Rhys factor is a lower bound. The electron is taken from its band's edge, though by this method it first traps itself in this crystal, by 0.79 eV, which would lower the zero-phonon line by as much. In our tests in GaN, this method's emission peaks were 0.15 to 0.9 eV too low.", "At a charge of +3 at least one starting structure didn't settle, or rearranged the whole cell, and is left out.", "At a charge of +3, but for the move of the valence-band top to HSE06's, holes are bound hardly more deeply than in the perfect crystal, if at all, and may lie on the host. So that charge isn't counted. Whether a charge more positive than +1 is stable isn't known, since that turns on an energy that this method can't give.", "The charge 0 came out stable by no more than this method's error, so it may not be stable at all. No charge more positive than +3 was calculated, though it may reach one, so a level may be missing, and the formation energy too high. Only the nearest neighbours are listed, so longer bonds may be left out. HSE06 often makes so wide a gap too narrow, by a few tenths of an eV or, in the widest, by over 2 eV, so levels may lie further from one edge or both than is given, and one just inside the true gap may be missed. The edges' error also passes into the formation energies of charged states, and of those with a shallow or localised carrier.", "With two or more holes, this defect may have a lower structure than the search found, since the atoms around it can then bond or move in more ways than were tried. So the values that this is likeliest to change aren't given, and the others are for the structures that were found."]}, "run_times": {"this_property": ["Our DFT code, r²SCAN single point (14 atoms, 48 k-points): 10 s on 4 vCPUs (AMD EPYC).", "Our DFT code, r²SCAN single point (14 atoms, 210 k-points): 9 s on 16 vCPUs (AMD EPYC).", "Our DFT code, r²SCAN single point with band energies, 2 runs (14 atoms): 8 s (112 k-points, bands at 4 k-points) and 11 s (48 k-points, bands at 179 k-points) on 16 vCPUs (AMD EPYC).", "Our DFT code, r²SCAN single point with band energies, 2 runs (14 atoms, 48 k-points): 11 s (bands at 15 k-points) and 12 s (bands at 38 k-points) on 4 vCPUs (AMD EPYC).", "Our DFT code, HSE06 single point with band energies (14 atoms, 36 k-points, bands at 6 k-points): 83 s on 16 vCPUs (AMD EPYC).", "Our DFT code, r²SCAN DFPT Γ-point phonons, permittivity and Born charges with their ground state (14 atoms, 48 k-points, further k-points of its own for the field's response): 34 s on 16 vCPUs (AMD EPYC).", "pydefect, finite-size charge corrections, 21 runs: 2 to 4 s each on 4 vCPUs, summing to 51 s.", "Our DFT code, r²SCAN+rVV10 single point, 6 runs (70 atoms, 1 k-point): from 22 s to 58 s (spin-polarised) on 4 vCPUs (Intel Xeon), summing to 3.8 min.", "Our DFT code, r²SCAN+rVV10 single point with band energies (14 atoms, 112 k-points, bands at 4 k-points): 17 s on 4 vCPUs (Intel Xeon).", "Its runs, timed or not, include those on the perfect crystal, and any on an element, but not those behind its hull of competing phases."]}}